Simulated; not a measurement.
{"formula": "K3LiHg2F9", "space_group": "P-3m1", "property": "relaxed structure and formation energy", "method": {"name": "r²SCAN", "program": "dft", "known_error": "On oxides and halides in our tests, it missed measured formation enthalpies by 0.07 eV per atom and volumes by 1% on average. Its competing phases and elements may have used any of our builds. Put on one zero, their energies agreed within 0.13 meV per atom in nine of ten, but about one magnetic run in fifty ended in another state."}, "notes": ["A learned potential took the relaxation's first steps, and DFT finished it. No distortion of lower symmetry was looked for, except any that an order of spins or orbitals brings, so the crystal may be unstable against one.", "The values with spin–orbit coupling rest on a further run, with no atom moved and the spins started along c. All the others leave it out.", "The hull is built from a list of measured and predicted phases of these elements, in the same method. Most of those were relaxed by a learned potential and then loosely by DFT, which in a few left the potential's cell as it was.", "The states at the Fermi level are averaged over about 0.1 eV.", "A label such as K1 counts that element's sites, in the structure's order.", "The formation energy is relative to bcc K, bcc Li, solid Hg and F₂ molecules.", "Our list of phases has no other structure of this formula, so none was compared.", "Without a U, r²SCAN can turn an insulating oxide or halide with moments into a metal.", "r²SCAN can give a metal moments that are too large, or that the real one lacks, and can choose the wrong order."], "caution": "Some of these results are doubtful; see the notes after them.", "values": {"formation_energy_eV_per_atom": -2.293, "energy_above_hull_meV_per_atom": 29, "cohesive_energy_eV_per_atom": 3.16, "band_gap_eV": 0.0, "states_at_fermi_level_per_eV_per_atom": 0.15, "unenhanced_sommerfeld_coefficient_mJ_per_K2_per_mol_of_atoms": 0.35, "density_g_per_cm3": 4.95, "volume_Å3_per_atom": 15.58, "magnetic_order": "ferromagnetic", "kind_of_order_is_decided_in_this_method": false, "net_moment_μB_per_formula_unit": 1.0, "formation_energy_with_spin_orbit_eV_per_atom": -2.293, "band_gap_with_spin_orbit_eV": 0.0, "states_at_fermi_level_with_spin_orbit_per_eV_per_atom": 0.16, "dimensions_of_bonding": 3, "is_polar": false, "nearest_neighbours_Å": {"Li–F": 2.02, "Hg–F": 2.17, "K–F": 2.91}, "neighbours": {"K1": "12 F (6 at 3.00 and 6 at 3.04 Å) [KF₁₂ cuboctahedron]", "K2": "12 F (3 at 2.91, 6 at 3.00 and 3 at 3.17 Å) [KF₁₂ cuboctahedron]", "Li": "6 F at 2.02 Å [LiF₆ octahedron]", "Hg": "6 F (3 at 2.17 and 3 at 2.22 Å) [HgF₆ octahedron, angles 85 to 93°]", "F1": "2 Hg at 2.22 Å (180° apart) and 4 K (2 at 3.00 and 2 at 3.17 Å)", "F2": "1 Li at 2.02 Å, 1 Hg at 2.17 Å and 4 K (1 at 2.91, 2 at 3.00 and 1 at 3.04 Å)"}, "shortest_distances_of_other_pairs_Å": {"K–Hg": 3.44, "K–Li": 3.63}, "lowest_mixture_of_other_formulas": [{"formula": "K2HgF4", "space_group": "Pbam", "share_of_atoms": 0.467, "formation_energy_eV_per_atom": -2.409, "structure_is_by_analogy": true}, {"formula": "KHgF4", "space_group": "I4/mcm", "share_of_atoms": 0.4, "formation_energy_eV_per_atom": -1.938, "structure_is_by_analogy": true}, {"formula": "LiF", "space_group": "Fm-3m", "share_of_atoms": 0.133, "formation_energy_eV_per_atom": -3.171, "structure_is_from": "the Materials Project"}], "energy_above_that_mixture_meV_per_atom": 29}, "structure": {"cell": {"a": 6.004, "c": 7.485}, "sites": [["K", "1a", 0, 0, 0], ["K", "2d", "1/3", "2/3", 0.3543], ["Li", "1b", 0, 0, 0.5], ["Hg", "2d", "1/3", "2/3", 0.8144], ["F", "3e", 0.5, 0, 0], ["F", "6i", 0.1575, 0.8425, 0.6571]], "relaxed_in": "r²SCAN", "before_relaxation": {"source": "a calculated one from the Alexandria database", "space_group": "P-3m1", "cell": {"a": 6.135, "c": 7.645}, "sites": [["K", "1a", 0, 0, 0], ["K", "2d", "1/3", "2/3", 0.355], ["Li", "1b", 0, 0, 0.5], ["Hg", "2d", "1/3", "2/3", 0.8158], ["F", "3e", 0.5, 0, 0], ["F", "6i", 0.1585, 0.8415, 0.6577]]}}, "notes_on_the_results": {"notes": ["Through its 6 F, Li shares corners with 6 Hg. Through its 6 F, Hg shares corners with 3 Li and 3 Hg (Hg–F–Hg 180°). That count leaves out K.", "The magnetic order is undecided, since the lowest states are too close to rank with confidence.", "The Hg ions lie on a symmetry axis and, by a rough count from the net moment, may have their d level partly filled, and no run started from a Jahn–Teller distortion that alternates from ion to ion. So r²SCAN could have missed a gap that needs such a distortion, or an order of the orbitals or charges.", "Its Fermi level lies about 0.3 eV below a gap of about 2.6 eV, with 1 hole between them for every 15 atoms."]}, "run_times": {"relaxation_and_ground_state": ["The learned potential PET-MAD, first guess at the structure, which DFT may not use (15 atoms): 13 s on 4 vCPUs (AMD EPYC).", "r²SCAN single point, 5 runs (15 atoms): from 10 s (36 k-points, spin-polarised) to 32 s (100 k-points, spin-polarised, light settings) on 4 vCPUs (Intel Xeon), summing to 1.8 min.", "r²SCAN single point, 9 runs (spin-polarised): from 6 s (30 atoms, 50 k-points, light settings) to 27 s (30 atoms, 243 k-points) on 16 vCPUs, summing to 2.3 min.", "r²SCAN relaxation (15 atoms, 144 k-points, spin-polarised, 6 steps): 16 s on 16 vCPUs (Intel Xeon).", "r²SCAN single point with band energies, 2 runs (15 atoms, 486 k-points, spin-polarised): 17 s (bands at 117 k-points) and 24 s (bands at 18 k-points) on 16 vCPUs.", "r²SCAN single point with density of states (15 atoms, 100 k-points, 800-point k-mesh for the density of states, spin-polarised): 16 s on 16 vCPUs (Intel Xeon).", "r²SCAN+SOC single point with density of states (15 atoms, 100 k-points, 800-point k-mesh for the density of states): 35 s on 16 vCPUs (Intel Xeon).", "Together these used 74 vCPU-minutes."]}}